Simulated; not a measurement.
{"formula": "SrMgGaAl2", "space_group": "Imm2", "property": "relaxed structure and formation energy", "method": {"name": "r²SCAN", "program": "dft", "known_error": "On alloys and other crystals with few anions or none in our tests, it missed measured formation enthalpies by 0.05 eV per atom and volumes by 1.5% on average. Its competing phases and elements may have used one too. Put on one zero, their energies agreed within 0.13 meV per atom in nine of ten, but about one magnetic run in fifty ended in another state."}, "notes": ["A learned potential took the relaxation's first steps, and DFT finished it. No distortion of lower symmetry was looked for, except any that an order of spins or orbitals brings, so the crystal may be unstable against one.", "The hull is built from a list of measured and predicted phases of these elements, in the same method. Most of those were relaxed by a learned potential and then loosely by DFT, which in a few left the potential's cell as it was.", "The states at the Fermi level are averaged over about 0.1 eV.", "A label such as Al1 counts that element's sites, in the structure's order.", "Our list of phases has no other structure of this formula, so none was compared."], "structure": {"cell": {"a": 4.419, "b": 4.446, "c": 11.615}, "sites": [["Sr", "2a", 0, 0, 0], ["Mg", "2b", 0, 0.5, 0.2564], ["Ga", "2a", 0, 0, 0.391], ["Al", "2a", 0, 0, 0.6116], ["Al", "2b", 0, 0.5, 0.7538]], "relaxed_in": "r²SCAN", "before_relaxation": {"source": "a calculated one from the Alexandria database", "space_group": "Imm2", "cell": {"a": 4.454, "b": 4.455, "c": 11.643}, "sites": [["Sr", "2a", 0, 0, 0], ["Mg", "2b", 0, 0.5, 0.2547], ["Ga", "2a", 0, 0, 0.3908], ["Al", "2a", 0, 0, 0.6117], ["Al", "2b", 0, 0.5, 0.7529]]}}, "values": {"formation_energy_eV_per_atom": -0.339, "energy_above_hull_meV_per_atom": 0, "cohesive_energy_eV_per_atom": 3.04, "band_gap_eV": 0.0, "states_at_fermi_level_per_eV_per_atom": 0.24, "unenhanced_sommerfeld_coefficient_mJ_per_K2_per_mol_of_atoms": 0.58, "density_g_per_cm3": 3.43, "volume_Å3_per_atom": 22.82, "magnetic_order": "none", "dimensions_of_bonding": 3, "is_polar": true, "nearest_neighbours_Å": {"Ga–Al": 2.56, "Mg–Ga": 2.72, "Sr–Ga": 3.38}, "neighbours": {"Sr": "4 Ga at 3.38 Å, 8 Al (4 at 3.39, 2 at 3.62 and 2 at 3.68 Å) and 4 Mg (2 at 3.59 and 2 at 3.72 Å)", "Mg": "2 Ga at 2.72 Å, 6 Al (2 at 2.78 and 4 at 3.13 Å) and 4 Sr (2 at 3.59 and 2 at 3.72 Å) [distorted cuboctahedron]", "Ga": "3 Al (1 at 2.56 and 2 at 2.72 Å), 2 Mg at 2.72 Å and 4 Sr at 3.38 Å", "Al1": "1 Ga at 2.56 Å, 2 Al at 2.77 Å, 2 Mg at 2.78 Å and 4 Sr at 3.39 Å", "Al2": "2 Ga at 2.72 Å, 2 Al at 2.77 Å, 4 Mg at 3.13 Å and 4 Sr (2 at 3.62 and 2 at 3.68 Å) [distorted cuboctahedron]"}, "lowest_mixture_of_other_formulas": [{"formula": "SrMgAl3", "space_group": "I-4m2", "share_of_atoms": 0.5, "formation_energy_eV_per_atom": -0.228, "structure_is_by_analogy": true}, {"formula": "SrMgGa2Al", "space_group": "I-4m2", "share_of_atoms": 0.5, "formation_energy_eV_per_atom": -0.439, "structure_is_from": "OQMD"}], "energy_above_that_mixture_meV_per_atom": -5}, "notes_on_the_results": {"notes": ["The formation energy is relative to fcc Sr (ferromagnetic in r²SCAN, unlike the real metal; the moments lower it by about 8 meV per atom), hcp Mg, α-Ga and fcc Al.", "The relaxed crystal is itself among the listed phases, one from Alexandria.", "No moments survive from a start with parallel spins."]}, "run_times": {"relaxation_and_ground_state": ["The learned potential PET-MAD, first guess at the structure, which DFT may not use (5 atoms): 16 s on 4 vCPUs (AMD EPYC).", "r²SCAN single point, 4 runs (5 atoms): from 10 s (75 k-points, spin-polarised) to 14 s (864 k-points) on 4 vCPUs (AMD EPYC), summing to 44 s.", "r²SCAN relaxation (5 atoms, 432 k-points, 6 steps): 23 s on 4 vCPUs (AMD EPYC).", "r²SCAN single point with band energies (5 atoms, 392 k-points, bands at 306 k-points): 55 s on 4 vCPUs (AMD EPYC).", "Together these used 9.2 vCPU-minutes."]}}